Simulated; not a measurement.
{"series": "Capture at the levels of Mg_Hf–v_O in Hf₀.₅Zr₀.₅O₂ in hafnia's polar orthorhombic form, with Hf and Zr in alternate (001) planes", "what_changes": "the charge", "about": "These values are gathered from the members' own records, and the series may have further members that aren't given here. A pair of members is compared in the methods that have both. The methods disagree on it if two put it in opposite orders, each by more than any stated margin, and it's otherwise too close to tell if one is within that margin. Signs are counted likewise. A percentage is null where the mean size is within the margin. Agreement between methods doesn't show that they're right.", "quantities": [{"quantity": "the level above the valence band, in eV", "methods_and_checks": ["DFT, in supercells of 120 to 224 sites, with the screened hybrid HSE06, r²SCAN with 1/ε∞ of exact exchange (DD-r²SCAN), the middle-range hybrid HISS and plain r²SCAN. Each has its own band edges and its own curves, along the line between the two charges' minima. A small v is a vacancy. HSE06's levels passed their lab check, missing 55 measured ones, mostly in Si, Ge and GaN, by 0.13 eV on average (10% of the gap), while HISS's and r²SCAN's failed it. HSE06's differences within a host missed by 0.14 eV, nearly their own mean size, its only three in oxides were about 0.4 eV too shallow, and no gate oxide or silicon nitride was checked."], "members": [{"member": "(+2/+1)", "note": "It lies on site 2 of O's 4 kinds (2 Hf and 1 Zr at a mean 2.11 Å in the crystal). +1 is never the stable charge. Its own record has further notes.", "HSE06": 1.32, "DD-r²SCAN": 1.4, "HISS": 1.77, "r²SCAN": 0.25}, {"member": "(+1/0)", "note": "It lies on site 2 of O's 4 kinds (2 Hf and 1 Zr at a mean 2.11 Å in the crystal). +1 is never the stable charge. Its own record has further notes.", "HSE06": 0.73, "DD-r²SCAN": 1.14, "HISS": 1.28, "r²SCAN": 0.04}, {"member": "(0/-1)", "note": "It lies on site 2 of O's 4 kinds (2 Hf and 1 Zr at a mean 2.11 Å in the crystal).", "HSE06": 4.44, "DD-r²SCAN": 4.78, "HISS": 5.1, "r²SCAN": 3.61}], "agreement": {"margin": 0.03, "all methods": {"on_each_member's_sign": {"agree": 3, "disagree": 0}, "on_each_pair's_order": {"agree": 3, "disagree": 0}}, "DD-r²SCAN against HSE06": {"on_each_member's_sign": {"agree": 3, "disagree": 0}, "on_each_pair's_order": {"agree": 3, "disagree": 0}, "mean_difference": 0.277, "mean_absolute_difference_as_percent_of_the_mean_size": 12.8, "mean_absolute_difference_in_changes_between_members_as_percent_of_their_mean_size": 8.9}, "HISS against HSE06": {"on_each_member's_sign": {"agree": 3, "disagree": 0}, "on_each_pair's_order": {"agree": 3, "disagree": 0}, "mean_difference": 0.553, "mean_absolute_difference_as_percent_of_the_mean_size": 25.6, "mean_absolute_difference_in_changes_between_members_as_percent_of_their_mean_size": 5.7}, "r²SCAN against HSE06": {"on_each_member's_sign": {"agree": 3, "disagree": 0}, "on_each_pair's_order": {"agree": 3, "disagree": 0}, "mean_difference": -0.863, "mean_absolute_difference_as_percent_of_the_mean_size": 39.9, "mean_absolute_difference_in_changes_between_members_as_percent_of_their_mean_size": 10.2}}}, {"quantity": "the mean of the two charges' relaxation energies, in eV", "methods_and_checks": ["DFT, in supercells of 120 to 224 sites, with the screened hybrid HSE06, r²SCAN with 1/ε∞ of exact exchange (DD-r²SCAN), the middle-range hybrid HISS and plain r²SCAN. Each has its own band edges and its own curves, along the line between the two charges' minima. A small v is a vacancy. These missed their lab check: 20 in HSE06, mostly in GaN, were too large by 0.17 eV on average (53% of their mean), as an offset and not a factor, though changes within a host were good to 28%."], "members": [{"member": "(+2/+1)", "note": "It lies on site 2 of O's 4 kinds (2 Hf and 1 Zr at a mean 2.11 Å in the crystal). +1 is never the stable charge. Its own record has further notes. HSE06's, DD-r²SCAN's and r²SCAN's rest on an extended curve.", "HSE06": 3.58, "DD-r²SCAN": 3.71, "HISS": 4.05}, {"member": "(+1/0)", "note": "It lies on site 2 of O's 4 kinds (2 Hf and 1 Zr at a mean 2.11 Å in the crystal). +1 is never the stable charge. Its own record has further notes. HSE06's, DD-r²SCAN's and r²SCAN's rest on an extended curve.", "HSE06": 1.31, "DD-r²SCAN": 1.4, "HISS": 1.52, "r²SCAN": 0.99}, {"member": "(0/-1)", "note": "It lies on site 2 of O's 4 kinds (2 Hf and 1 Zr at a mean 2.11 Å in the crystal).", "HSE06": 1.11, "DD-r²SCAN": 1.15, "HISS": 1.21, "r²SCAN": 1.02}]}, {"quantity": "the classical barrier to capturing an electron, in eV, where the level is in the gap and the curves give one under 2.5", "methods_and_checks": ["DFT, in supercells of 120 to 224 sites, with the screened hybrid HSE06, r²SCAN with 1/ε∞ of exact exchange (DD-r²SCAN), the middle-range hybrid HISS and plain r²SCAN. Each has its own band edges and its own curves, along the line between the two charges' minima. A small v is a vacancy. These missed their lab check: half of 16 in HSE06 were 0.12 to 2.3 eV where the measured activation energy is under 0.09, so a high one doesn't show that the real capture is slow."], "members": [{"member": "(+2/+1)", "note": "It lies on site 2 of O's 4 kinds (2 Hf and 1 Zr at a mean 2.11 Å in the crystal). +1 is never the stable charge. Its own record has further notes. HSE06's, HISS's and r²SCAN's rest on an extended curve.", "HSE06": 0.0, "HISS": 0.01, "r²SCAN": 0.0}, {"member": "(+1/0)", "note": "It lies on site 2 of O's 4 kinds (2 Hf and 1 Zr at a mean 2.11 Å in the crystal). +1 is never the stable charge. Its own record has further notes."}, {"member": "(0/-1)", "note": "It lies on site 2 of O's 4 kinds (2 Hf and 1 Zr at a mean 2.11 Å in the crystal). HSE06's, DD-r²SCAN's and HISS's rest on an extended curve.", "HSE06": 0.0, "DD-r²SCAN": 0.05, "HISS": 0.01, "r²SCAN": 0.0}]}, {"quantity": "the classical barrier to capturing a hole, in eV, where the level is in the gap and the curves give one under 2.5", "methods_and_checks": ["DFT, in supercells of 120 to 224 sites, with the screened hybrid HSE06, r²SCAN with 1/ε∞ of exact exchange (DD-r²SCAN), the middle-range hybrid HISS and plain r²SCAN. Each has its own band edges and its own curves, along the line between the two charges' minima. A small v is a vacancy. These missed their lab check: half of 16 in HSE06 were 0.12 to 2.3 eV where the measured activation energy is under 0.09, so a high one doesn't show that the real capture is slow."], "members": [{"member": "(+2/+1)", "note": "It lies on site 2 of O's 4 kinds (2 Hf and 1 Zr at a mean 2.11 Å in the crystal). +1 is never the stable charge. Its own record has further notes."}, {"member": "(+1/0)", "note": "It lies on site 2 of O's 4 kinds (2 Hf and 1 Zr at a mean 2.11 Å in the crystal). +1 is never the stable charge. Its own record has further notes. HSE06's, DD-r²SCAN's and r²SCAN's rest on an extended curve.", "HSE06": 0.06, "DD-r²SCAN": 0.01, "HISS": 0.01}, {"member": "(0/-1)", "note": "It lies on site 2 of O's 4 kinds (2 Hf and 1 Zr at a mean 2.11 Å in the crystal). HSE06's is over 2.5."}]}]}